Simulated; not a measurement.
{"formula": "La4Cu4O4Se3S", "space_group": "P4mm", "property": "phonon spectrum", "method": {"name": "harmonic phonons by finite displacements in r²SCAN", "program": "The DFT code for the forces and phonopy 4.13 for the interpolation, with our own scripts for the force constants and sums", "known_error": "In our tests of r²SCAN on insulators without moments, the highest optical frequency at Γ, without any longitudinal shift, was typically 1.3% from the measured one (91 crystals) and the entropy at 298 K 1.2% (62), with nine in ten within about 6 and 4%, but one soft polar mode was 30% too low."}, "notes": ["The force constants are from frozen waves at 6 distinct wavevectors, on a superlattice that is at least 11 Å across.", "The LO–TO splitting is from Born charges and ε∞ found by perturbation theory with r²SCAN.", "The optical frequencies at Γ are without the shift of the longitudinal modes.", "The sums over the modes are given whether or not the crystal survives to each temperature, and leave out anharmonicity and thermal expansion.", "An instability between the calculated wavevectors could be missed, as could a weak one to a uniform strain.", "The Debye temperature is that of a Debye spectrum with the same mean frequency, and can lie far from the usual one, which rests on the sound waves.", "The dispersion's lines are in the reciprocal axes of the conventional cell, and run from Γ up to the wave that doubles the primitive cell. A point with * is interpolated, which is least sure for the lowest branches, and can make a real mode imaginary. At ζ = 0 the longitudinal modes have their shift for that direction.", "The remaining notes are on the crystal's structure and ground state.", "r²SCAN puts Cu's and Ag's filled d levels too high, so such a compound's gap is typically 0.6 to 1.1 eV too narrow, and can close."], "structure": {"cell": {"a": 5.717, "c": 8.737}, "sites": [["La", "1a", 0, 0, 0.0003], ["La", "1b", 0.5, 0.5, 0.0017], ["La", "2c", 0.5, 0, 0.2855], ["Cu", "4d", 0.2642, 0.2642, 0.634], ["O", "4d", 0.2501, 0.2501, 0.1433], ["Se", "1a", 0, 0, 0.4802], ["Se", "2c", 0.5, 0, 0.806], ["S", "1b", 0.5, 0.5, 0.4736]], "relaxed_in": "r²SCAN", "starting_structure": "a calculated one from the Materials Project"}, "values": {"has_imaginary_modes": false, "highest_frequency_cm-1": 545, "optical_frequencies_at_gamma_cm-1": [63, 63, 64, 64, 72, 72, 74, 78, 81, 84, 93, 95, 114, 114, 120, 120, 120, 120, 126, 128, 137, 157, 157, 165, 165, 168, 172, 201, 205, 205, 230, 230, 253, 279, 279, 292, 292, 303, 304, 304, 440, 440, 448, 531, 531], "highest_longitudinal_frequency_at_gamma_cm-1": 545, "frequencies_at_zone_boundary_cm-1": {"Z": [34, 34, 47, 47, 67, 70, 70, 72, 73, 73, 74, 78, 81, 86, 95, 112, 112, 120, 120, 123, 123, 125, 127, 154, 158, 158, 165, 165, 173, 177, 202, 205, 205, 230, 230, 260, 279, 279, 292, 292, 302, 305, 305, 440, 440, 530, 530, 545], "M": [42, 48, 48, 64, 66, 72, 72, 75, 81, 85, 85, 93, 98, 99, 101, 101, 102, 103, 103, 103, 124, 140, 146, 146, 146, 161, 161, 163, 171, 189, 189, 191, 192, 232, 232, 251, 331, 331, 332, 332, 376, 378, 378, 378, 463, 466, 466, 467], "A": [42, 48, 48, 67, 67, 74, 74, 77, 82, 84, 84, 89, 89, 95, 95, 98, 98, 102, 102, 102, 124, 140, 146, 146, 146, 160, 160, 166, 174, 190, 191, 192, 192, 232, 232, 249, 330, 331, 331, 331, 376, 378, 378, 378, 465, 468, 468, 469], "R": [46, 62, 62, 66, 68, 68, 68, 74, 78, 79, 81, 85, 85, 90, 91, 96, 114, 115, 133, 134, 135, 139, 145, 154, 157, 163, 163, 165, 166, 170, 174, 190, 192, 232, 237, 250, 285, 289, 303, 305, 364, 365, 375, 376, 475, 477, 499, 500], "X": [54, 63, 65, 66, 67, 67, 71, 75, 76, 79, 80, 85, 85, 87, 90, 95, 112, 113, 132, 133, 133, 139, 146, 152, 158, 160, 164, 166, 169, 170, 174, 190, 192, 231, 238, 249, 285, 289, 303, 305, 361, 362, 375, 376, 482, 482, 499, 500]}, "dispersion_cm-1": {"(ζ, 0, 0)": {"ζ = 0": [0, 0, 0, 63, 64, 64, 65, 72, 73, 74, 79, 81, 83, 93, 95, 114, 118, 120, 120, 120, 126, 128, 137, 141, 157, 158, 165, 167, 168, 172, 201, 205, 205, 230, 233, 253, 279, 279, 292, 292, 303, 304, 409, 440, 440, 448, 531, 531], "ζ = 1/4*": [34, 41, 51, 64, 68, 69, 71, 73, 74, 77, 79, 82, 87, 87, 92, 100, 110, 124, 124, 127, 132, 134, 137, 146, 156, 158, 164, 167, 171, 173, 191, 194, 201, 231, 235, 251, 281, 295, 296, 306, 313, 316, 407, 423, 435, 472, 518, 522], "ζ = 1/2": [54, 63, 65, 66, 67, 67, 71, 75, 76, 79, 80, 85, 85, 87, 90, 95, 112, 113, 132, 133, 133, 139, 146, 152, 158, 160, 164, 166, 169, 170, 174, 190, 192, 231, 238, 249, 285, 289, 303, 305, 361, 362, 375, 376, 482, 482, 499, 500]}, "(ζ, ζ, 0)": {"ζ = 0": [0, 0, 0, 63, 64, 64, 65, 72, 73, 74, 79, 81, 83, 93, 95, 114, 118, 120, 120, 120, 126, 128, 137, 141, 157, 158, 165, 167, 168, 172, 201, 205, 205, 230, 233, 253, 279, 279, 292, 292, 303, 304, 409, 440, 440, 448, 531, 531], "ζ = 1/4*": [40, 50, 59, 59, 67, 67, 73, 76, 79, 79, 82, 84, 91, 91, 93, 102, 103, 113, 121, 122, 124, 139, 145, 149, 157, 158, 162, 169, 170, 173, 186, 194, 194, 233, 233, 250, 304, 314, 314, 318, 319, 326, 386, 423, 436, 470, 508, 509], "ζ = 1/2": [42, 48, 48, 64, 66, 72, 72, 75, 81, 85, 85, 93, 98, 99, 101, 101, 102, 103, 103, 103, 124, 140, 146, 146, 146, 161, 161, 163, 171, 189, 189, 191, 192, 232, 232, 251, 331, 331, 332, 332, 376, 378, 378, 378, 463, 466, 466, 467]}, "(0, 0, ζ)": {"ζ = 0": [0, 0, 0, 63, 63, 64, 64, 72, 72, 74, 79, 81, 84, 95, 102, 114, 114, 120, 120, 120, 120, 126, 128, 157, 157, 160, 165, 165, 169, 172, 202, 205, 205, 230, 230, 260, 279, 279, 292, 292, 303, 304, 304, 440, 440, 531, 531, 545], "ζ = 1/4*": [21, 21, 37, 55, 55, 68, 68, 73, 73, 74, 78, 81, 83, 94, 95, 113, 113, 119, 119, 122, 122, 125, 127, 156, 158, 158, 165, 165, 173, 174, 202, 205, 205, 230, 230, 260, 279, 279, 292, 292, 302, 304, 304, 440, 440, 530, 531, 545], "ζ = 1/2": [34, 34, 47, 47, 67, 70, 70, 72, 73, 73, 74, 78, 81, 86, 95, 112, 112, 120, 120, 123, 123, 125, 127, 154, 158, 158, 165, 165, 173, 177, 202, 205, 205, 230, 230, 260, 279, 279, 292, 292, 302, 305, 305, 440, 440, 530, 530, 545]}}, "density_of_states": {"bin_width_cm-1": 40, "percent_of_modes": [1, 19, 18, 15, 15, 5, 2, 8, 4, 3, 2, 3, 4, 1]}, "mean_frequency_cm-1": 190, "mean_frequency_by_element_cm-1": {"La": 135, "Cu": 91, "O": 376, "Se": 137, "S": 220}, "debye_temperature_of_the_mean_frequency_K": 364, "widest_gap_cm-1": 25, "branch_groups": [{"branches": 33, "range_cm-1": [0, 205], "kinetic_energy_percent": {"Cu": 36, "La": 35, "Se": 27}}, {"branches": 2, "range_cm-1": [230, 238], "kinetic_energy_percent": {"S": 83}}, {"branches": 1, "range_cm-1": [249, 260], "kinetic_energy_percent": {"S": 82}}, {"branches": 12, "range_cm-1": [279, 545], "kinetic_energy_percent": {"O": 96}}], "zero_point_energy_meV_per_atom": 35.3, "vibrational_free_energy_meV_per_atom": {"50 K": 35, "100 K": 30, "200 K": 10, "298 K": -20, "600 K": -155, "1000 K": -392}, "vibrational_entropy_J_per_K_mol_atoms": {"50 K": 4.5, "100 K": 12.6, "200 K": 25.1, "298 K": 33.8, "600 K": 50.4, "1000 K": 63.0}, "isochoric_heat_capacity_J_per_K_mol_atoms": {"50 K": 8.2, "100 K": 15.1, "200 K": 20.8, "298 K": 22.8, "600 K": 24.3, "1000 K": 24.7}, "isochoric_specific_heat_at_298_K_J_per_g_K": 0.319, "mean_on_site_force_constant_N_per_m": {"La": 182, "Cu": 37, "O": 141, "Se": 97, "S": 98}, "rms_displacement_along_one_axis_at_298_K_Å": {"La": 0.076, "Cu": 0.144, "O": 0.084, "Se": 0.095, "S": 0.1}, "rms_displacement_along_one_axis_at_0_K_Å": {"La": 0.033, "Cu": 0.058, "O": 0.056, "Se": 0.043, "S": 0.053}, "rms_displacement_by_axis_at_298_K_Å": {"La": {"c": 0.082, "perpendicular to c": 0.072}, "Cu": {"c": 0.135, "perpendicular to c": 0.149}, "O": {"c": 0.096, "perpendicular to c": 0.078}, "Se": {"c": 0.098, "perpendicular to c": 0.094}, "S": {"c": 0.096, "perpendicular to c": 0.102}}}, "ground_state": {"method": "r²SCAN", "program": "dft", "energy_above_hull_meV_per_atom": 0, "magnetic_order": "none"}, "notes_on_the_results": {"notes": ["The zone's boundary is listed only where a wave doubles the cell. The softest mode there has 73% of its kinetic energy on La and 10% on Se, and moves the atoms mostly perpendicular to c."]}, "run_times": {"this_property": ["r²SCAN single point (16 atoms, 128 k-points): 42 s on 4 vCPUs (AMD EPYC).", "r²SCAN single point, 74 runs: from 24 s (16 atoms, 128 k-points) to 78 s (32 atoms, 64 k-points) on 16 vCPUs, summing to 57 min.", "r²SCAN DFPT permittivity and Born charges with their ground state (16 atoms, 75 k-points, further k-points of its own for the field's response): 35 s on 16 vCPUs (AMD EPYC).", "phonopy, phonon spectrum and thermal properties from given force constants (16 atoms): 3 s on 4 vCPUs (AMD EPYC).", "phonopy, phonon density of states from given force constants (16 atoms): 2 s on 4 vCPUs (AMD EPYC).", "phonopy, phonon dispersion from given force constants (16 atoms): 2 s on 4 vCPUs (AMD EPYC).", "Together these used 15 vCPU-hours."]}}